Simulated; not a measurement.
{"material": "amorphous SiO₂/largely crystalline HfO₂ with an oxide layer of 75% Mo and 25% La", "family": "dipole layers between amorphous silica and largely crystalline hafnia", "design": {"dopant": "Mo", "codopant": "La", "share": 25}, "added_cations_1e14_per_cm2": {"La": 1.81, "Mo": 5.44}, "method": "Learned potentials made this structure. NEP89 quenched the two films, and PET-MAD relaxed them, and then, with every mass set to 25 u, melted the middle of the stack at 5000 K, held it at 3200 K for 4.5 ps, cooled it to 1400 K in 9 ps and then to 100 K, and relaxed it. r²SCAN at 500 eV (PAW, Γ point, dipole correction) then relaxed it for up to 12 steps, towards 0.12 eV/Å. Atoms tagged 0 stayed where the potentials put them, and those tagged 2 moved as one body. The undoped stacks' and crystalline oxides' values were calculated beforehand in the DFT code, with the same PAW files. A threshold shift is the vacuum step of a blank, which is the same stack with a layer of HfO₂, less this stack's.", "check_against_measurements": "This method missed its check: for six elements, differences between mean shifts were 0.32 V off, where 0.25 was allowed and predicting no change gives 0.44. That supports a large change's direction, and not its size. The other quantities are unchecked. No measured shift was compared for Mo.", "limits": "There is no silicon channel, gate metal or fixed charge, and the layer was put at the interface by hand. The potentials have no explicit long-range electrostatics. PET-MAD's energies favour large dipoles more than r²SCAN's do, so it probably exaggerates differences between layers. The slab's free faces can set its gap. The melt's height is fixed by an assumed volume for each oxide, which the added thickness mostly repeats.", "note": "This is one small glass. Its step scatters from glass to glass by 0.6 to 1.2 V, depending on the layer, so only the mean of many is a prediction. A state's shares are as the DFT code divides it among the atoms, and another division would give other shares.", "zero_of_the_shifts": "The blank only adds HfO₂ to HfO₂, which should shift nothing, yet its vacuum step lies 0.26 ± 0.05 V from that of the stack with no layer, for an unknown cause. So the zero of these shifts is unsure by about that much, and those from the blank were mostly more negative than the measured ones.", "threshold_shift_of_all_cells_V": {"mean": -0.326, "standard_error": 0.084, "cells": 125, "mean_from_the_stack_with_no_layer": -0.053}, "r2SCAN": {"vacuum_step_hafnia_less_silica_eV": -1.856, "slab_gap_eV": 2.065, "highest_filled_state_shares": {"Si": 0.07, "O": 0.93, "Hf": 0.0, "Mo": 0.0, "La": 0.0}, "lowest_empty_state_shares": {"Si": 0.02, "O": 0.38, "Hf": 0.0, "Mo": 0.59, "La": 0.01}, "threshold_shift_V": -0.286, "largest_force_left_eV_per_angstrom": 0.154, "dopants": {"La": {"effective_coordination_number": 5.01, "oxygen_bond_angstrom": 2.371, "share_of_its_oxygens_on_Si": 0.25, "share_of_its_oxygens_on_Hf": 0.42}, "Mo": {"effective_coordination_number": 3.85, "oxygen_bond_angstrom": 1.782, "share_of_its_oxygens_on_Si": 0.28, "share_of_its_oxygens_on_Hf": 0.4}}, "Si_O_Si_bridges": 41, "oxygens_on_one_Si": 13, "O_O_bonds": 0}, "structure_from_the_learned_potentials": {"cell_angstrom": [10.5, 10.5, 30.0], "elements": "Si Si O O O Si O Si Si O O Si O O Si O O O O O O Si O O Si Si Si Si O O O Si O O O O Si O Si O O O O O Si O O O Si O O Si O Si O O Si O O O Si O Si O O O O O Si O Si O Hf O Hf O O O O O O O O O Hf Hf Hf Hf O O O O O O O Hf Hf Hf O O O O O Hf Hf O O O O Hf O Hf O O O Hf O Hf Hf O Hf O O Hf O O O O Hf Hf Hf O Hf O O O O O Hf O Hf O O O O Mo O O O Mo O O Mo O O O O O O O O Mo Mo La O O O Mo O O La O O", "tags": "11010011101110000100101101000010011000100000001101111100010111110011101111111111112121212122211211222122222122221212212212121221212111212111122211111111111111111111111111111", "positions_angstrom": [[9.329, 9.183, 12.652], [5.854, 7.615, 9.379], [6.332, 1.3, 5.011], [5.48, 3.053, 9.953], [5.314, 8.679, 8.219], [4.929, 1.329, 5.865], [3.146, 2.343, 9.383], [8.283, 4.411, 10.324], [7.817, 6.394, 15.284], [9.841, 3.925, 6.738], [6.84, 5.038, 10.924], [3.883, 0.256, 13.047], [9.544, 9.678, 11.111], [1.359, 10.039, 5.258], [8.41, 9.022, 7.206], [3.289, 8.158, 5.438], [5.456, 6.79, 6.235], [9.49, 5.332, 10.848], [3.045, 9.826, 7.451], [9.927, 9.384, 6.776], [4.602, 6.837, 9.978], [8.284, 3.799, 7.2], [1.435, 0.595, 9.896], [2.128, 6.773, 10.226], [10.483, 0.13, 5.903], [8.588, 10.281, 9.956], [7.74, 1.018, 5.786], [6.879, 6.454, 6.929], [4.402, 2.863, 5.945], [0.426, 1.409, 6.773], [0.182, 2.365, 11.327], [3.821, 6.833, 6.217], [3.861, 0.31, 5.175], [5.696, 3.207, 12.641], [9.692, 7.597, 12.593], [8.003, 7.577, 6.6], [0.567, 2.962, 7.165], [3.082, 6.84, 7.696], [0.251, 1.762, 9.866], [7.867, 2.301, 6.772], [8.279, 9.181, 8.798], [9.19, 0.723, 5.032], [6.716, 6.516, 8.548], [3.444, 5.372, 5.591], [4.472, 10.071, 8.224], [1.948, 3.514, 6.59], [5.141, 9.881, 12.476], [4.068, 10.414, 9.747], [2.856, 9.693, 5.821], [7.681, 9.289, 12.884], [6.269, 2.74, 16.086], [3.503, 6.176, 10.893], [6.459, 8.256, 10.74], [6.383, 3.478, 11.223], [8.104, 3.951, 8.792], [0.556, 2.949, 8.783], [3.469, 4.04, 6.54], [9.374, 1.038, 9.334], [7.447, 10.14, 6.568], [7.084, 5.163, 16.053], [4.056, 3.652, 9.46], [3.266, 1.138, 11.842], [1.776, 6.909, 8.637], [0.343, 6.98, 8.155], [3.98, 4.497, 8.046], [5.157, 0.792, 7.399], [3.516, 4.584, 10.678], [7.94, 2.952, 11.118], [2.951, 0.988, 10.247], [7.414, 4.981, 6.504], [6.566, 9.542, 11.728], [7.165, 0.181, 10.711], [7.713, 1.764, 20.726], [9.312, 7.723, 21.356], [9.123, 8.866, 19.544], [0.65, 0.692, 16.218], [5.899, 5.643, 21.146], [0.453, 1.685, 19.286], [4.286, 7.016, 15.347], [10.403, 7.394, 18.768], [8.134, 2.204, 18.789], [1.853, 5.32, 20.911], [2.348, 9.519, 24.98], [5.94, 2.671, 21.321], [2.346, 2.835, 23.455], [0.75, 3.922, 16.334], [5.846, 8.084, 23.46], [7.762, 6.078, 20.726], [4.096, 6.68, 22.974], [8.962, 0.131, 20.729], [9.348, 9.515, 24.985], [7.596, 9.202, 23.168], [2.346, 1.459, 24.927], [0.639, 8.412, 15.705], [6.25, 0.317, 20.317], [4.098, 0.17, 24.552], [10.208, 6.868, 16.787], [9.762, 1.185, 17.75], [2.347, 6.709, 24.93], [0.597, 9.202, 23.164], [0.6, 6.682, 22.973], [7.5, 7.654, 19.505], [0.596, 3.952, 23.162], [5.847, 2.836, 23.455], [7.598, 0.168, 24.553], [2.344, 4.267, 24.981], [7.595, 6.682, 22.974], [9.767, 5.264, 20.581], [4.096, 1.431, 22.971], [7.597, 5.419, 24.553], [0.599, 1.43, 22.969], [9.347, 2.835, 23.454], [9.519, 2.626, 21.316], [5.848, 4.264, 24.984], [5.501, 8.296, 21.259], [4.096, 5.419, 24.555], [7.598, 1.431, 22.97], [7.898, 3.894, 17.425], [0.598, 5.418, 24.552], [9.347, 6.706, 24.927], [0.432, 0.646, 20.987], [4.097, 3.953, 23.166], [7.348, 5.007, 18.965], [9.347, 8.085, 23.459], [4.145, 1.964, 18.668], [4.1, 9.205, 23.163], [9.347, 1.455, 24.923], [5.159, 9.15, 18.44], [2.348, 8.085, 23.457], [4.084, 2.098, 20.741], [0.598, 0.17, 24.551], [3.534, 0.042, 20.495], [3.923, 6.006, 20.915], [9.578, 4.98, 17.306], [5.846, 9.513, 24.989], [8.987, 9.929, 17.891], [9.348, 4.265, 24.982], [2.093, 2.438, 21.292], [0.654, 3.835, 20.362], [9.358, 2.658, 16.499], [0.71, 7.04, 20.785], [5.848, 1.453, 24.922], [7.598, 3.953, 23.165], [5.844, 6.704, 24.93], [10.168, 10.105, 13.658], [9.814, 5.726, 12.722], [0.595, 9.339, 20.293], [1.541, 4.006, 18.535], [9.332, 6.255, 14.743], [4.893, 6.129, 14.04], [7.303, 1.602, 13.971], [3.818, 4.018, 20.034], [3.44, 3.54, 18.109], [1.245, 5.8, 16.216], [4.628, 4.634, 17.508], [2.861, 9.682, 16.483], [4.525, 1.239, 14.248], [8.069, 7.457, 16.48], [2.654, 10.013, 13.803], [3.89, 6.463, 12.483], [4.075, 6.85, 19.224], [5.893, 2.445, 14.405], [5.008, 9.554, 20.112], [9.865, 2.056, 13.359], [0.945, 5.387, 12.87], [0.753, 3.231, 14.57], [2.654, 3.023, 16.588], [1.582, 9.865, 15.419], [4.805, 4.484, 14.549], [8.86, 4.333, 13.244], [5.861, 6.81, 17.895], [6.677, 6.651, 14.049], [2.474, 7.73, 21.389]]}, "structure_after_r2SCAN": {"cell_angstrom": [10.5, 10.5, 30.0], "elements": "Si Si O O O Si O Si Si O O Si O O Si O O O O O O Si O O Si Si Si Si O O O Si O O O O Si O Si O O O O O Si O O O Si O O Si O Si O O Si O O O Si O Si O O O O O Si O Si O Hf O Hf O O O O O O O O O Hf Hf Hf Hf O O O O O O O Hf Hf Hf O O O O O Hf Hf O O O O Hf O Hf O O O Hf O Hf Hf O Hf O O Hf O O O O Hf Hf Hf O Hf O O O O O Hf O Hf O O O O Mo O O O Mo O O Mo O O O O O O O O Mo Mo La O O O Mo O O La O O", "tags": "11010011101110000100101101000010011000100000001101111100010111110011101111111111112121212122211211222122222122221212212212121221212111212111122211111111111111111111111111111", "positions_angstrom": [[9.285, 9.053, 12.57], [5.796, 7.575, 9.377], [6.332, 1.3, 5.011], [5.35, 3.384, 10.184], [5.314, 8.679, 8.219], [4.929, 1.329, 5.865], [3.203, 2.331, 9.337], [8.346, 4.372, 10.309], [7.48, 5.904, 14.953], [9.841, 3.925, 6.738], [7.055, 5.222, 10.946], [3.804, 0.324, 13.012], [9.516, 9.756, 11.113], [1.359, 10.039, 5.258], [8.41, 9.022, 7.206], [3.289, 8.158, 5.438], [5.456, 6.79, 6.235], [9.684, 5.155, 10.738], [3.045, 9.826, 7.451], [9.927, 9.384, 6.776], [4.582, 6.71, 9.973], [8.284, 3.799, 7.2], [1.42, 0.592, 9.801], [2.044, 7.032, 10.116], [10.483, 0.13, 5.903], [8.546, 10.302, 9.934], [7.74, 1.018, 5.786], [6.879, 6.454, 6.929], [4.402, 2.863, 5.945], [0.426, 1.409, 6.773], [0.103, 2.309, 11.273], [3.821, 6.833, 6.217], [3.861, 0.31, 5.175], [5.716, 3.728, 12.814], [9.644, 7.494, 12.359], [8.003, 7.577, 6.6], [0.567, 2.962, 7.165], [3.082, 6.84, 7.696], [0.224, 1.734, 9.809], [7.867, 2.301, 6.772], [8.279, 9.181, 8.798], [9.19, 0.723, 5.032], [6.716, 6.516, 8.548], [3.444, 5.372, 5.591], [4.472, 10.071, 8.224], [1.948, 3.514, 6.59], [5.112, 9.971, 12.491], [4.053, 10.402, 9.74], [2.856, 9.693, 5.821], [7.65, 9.236, 12.832], [5.947, 2.401, 16.212], [3.303, 6.249, 10.789], [6.334, 8.27, 10.739], [6.377, 3.779, 11.358], [8.104, 3.951, 8.792], [0.556, 2.949, 8.783], [3.469, 4.04, 6.54], [9.329, 1.043, 9.28], [7.447, 10.14, 6.568], [7.012, 4.358, 15.284], [3.937, 3.74, 9.495], [3.178, 1.157, 11.779], [1.71, 6.991, 8.523], [0.304, 6.99, 7.976], [3.98, 4.497, 8.046], [5.157, 0.792, 7.399], [3.11, 4.671, 10.541], [7.819, 2.992, 11.146], [2.929, 0.989, 10.191], [7.414, 4.981, 6.504], [6.497, 9.555, 11.717], [7.129, 0.18, 10.696], [7.313, 1.334, 20.445], [8.894, 7.277, 21.067], [8.713, 8.456, 19.244], [0.421, 0.38, 16.131], [5.483, 5.261, 20.754], [0.071, 1.267, 19.045], [3.988, 7.059, 15.238], [9.99, 6.983, 18.489], [7.805, 1.827, 18.532], [1.427, 4.883, 20.622], [1.926, 9.045, 24.705], [5.536, 2.214, 21.05], [1.924, 2.361, 23.18], [0.448, 3.569, 16.116], [5.424, 7.61, 23.185], [7.362, 5.677, 20.399], [3.675, 6.207, 22.699], [8.56, -0.296, 20.424], [8.926, 9.042, 24.71], [7.174, 8.729, 22.893], [1.924, 0.985, 24.652], [0.47, 8.13, 15.557], [5.882, -0.141, 20.024], [3.677, -0.304, 24.277], [9.889, 6.532, 16.479], [9.414, 0.759, 17.497], [1.925, 6.236, 24.655], [0.175, 8.729, 22.89], [0.178, 6.208, 22.698], [7.075, 7.286, 19.237], [0.174, 3.479, 22.887], [5.425, 2.362, 23.18], [7.176, -0.305, 24.278], [1.922, 3.794, 24.706], [7.173, 6.209, 22.699], [9.35, 4.808, 20.27], [3.674, 0.958, 22.696], [7.175, 4.945, 24.278], [0.177, 0.957, 22.694], [8.925, 2.361, 23.179], [9.108, 2.176, 21.058], [5.426, 3.79, 24.709], [5.05, 7.872, 20.98], [3.674, 4.945, 24.28], [7.176, 0.957, 22.695], [7.606, 3.48, 17.168], [0.176, 4.945, 24.277], [8.925, 6.232, 24.652], [0.035, 0.201, 20.719], [3.675, 3.479, 22.892], [6.995, 4.649, 18.62], [8.925, 7.611, 23.184], [3.767, 1.541, 18.427], [3.678, 8.732, 22.888], [8.925, 0.981, 24.648], [4.721, 8.75, 18.166], [1.926, 7.612, 23.182], [3.666, 1.685, 20.48], [0.176, -0.304, 24.276], [3.125, -0.366, 20.225], [3.481, 5.589, 20.629], [9.249, 4.635, 16.95], [5.424, 9.039, 24.714], [8.646, 9.48, 17.562], [8.926, 3.792, 24.707], [1.675, 2.003, 21.039], [0.248, 3.384, 20.089], [9.096, 2.268, 16.273], [0.286, 6.602, 20.485], [5.426, 0.979, 24.647], [7.176, 3.479, 22.89], [5.422, 6.23, 24.655], [10.167, 9.879, 13.627], [9.852, 5.631, 12.593], [0.184, 8.905, 20.017], [1.193, 3.544, 18.273], [8.996, 6.241, 14.474], [4.452, 6.025, 13.968], [7.098, 1.732, 13.906], [3.418, 3.586, 19.809], [3.113, 3.13, 17.856], [0.925, 5.472, 15.986], [4.325, 4.254, 17.354], [2.632, 9.452, 16.328], [4.404, 1.486, 14.05], [7.492, 6.723, 16.34], [2.614, 9.999, 13.741], [3.57, 6.506, 12.394], [3.537, 6.458, 18.954], [5.777, 2.633, 14.464], [4.592, 9.148, 19.839], [9.592, 1.83, 13.164], [0.97, 5.397, 12.962], [0.541, 2.882, 14.362], [2.388, 2.714, 16.299], [1.368, 9.622, 15.245], [4.212, 4.457, 14.64], [8.942, 4.233, 13.129], [5.365, 6.456, 17.662], [6.268, 6.36, 13.895], [2.042, 7.289, 21.128]]}, "run_times": ["melt and quench of 2 cells with the learned potential PET-MAD, 64 runs (173 atoms): 2,351 to 5,609 s each on 4 vCPUs (AMD EPYC, Intel Xeon).", "r²SCAN relaxation, 127 runs (173 atoms): 161 to 933 s each on 16 vCPUs (AMD EPYC, Intel Xeon).", "HSE06 single point, 4 runs (173 atoms): 524 to 1,061 s each on 16 vCPUs (AMD EPYC, Intel Xeon)."]}